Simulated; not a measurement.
{"formula": "BaFeRuAs2", "space_group": "I-4m2", "property": "plasma frequency and Fermi velocity", "method": {"name": "r²SCAN", "program": "The DFT code and BoltzTraP2 26.3.1", "known_error": "In our tests on 28 metals, its plasma frequencies missed the measured ones by 13% in the median and were mostly too high, most of all in the magnets Fe and FeSn, at 1.7 and 2.6 times the measured."}, "notes": ["BoltzTraP2 interpolated the bands from 1156 irreducible k-points. The sums over the Fermi surface are at 300 K, without spin–orbit coupling, averaged over magnetic domains. The plasma frequency is Drude's, unscreened. All electrons are taken to have one mean free path λ, which isn't calculated. Correlations that make electrons heavier are left out.", "These are the figures of the magnetic order that is given, and can change much with that order.", "The remaining notes are on the crystal's structure and ground state.", "r²SCAN puts the magnetic metals Cr, Fe and Co too low in energy beside many of their compounds, so one that has been made can seem unstable, most of all where that element is among its competing phases.", "r²SCAN can give a metal moments that are too large, or that the real one lacks, and can choose the wrong order."], "values": {"plasma_frequency_eV": 1.76, "rms_fermi_velocity_1e5_m_per_s": 3.57, "resistivity_times_mean_free_path_1e-16_ohm_m2": 59.8, "lowest_plasma_frequency_eV": 1.6, "highest_plasma_frequency_eV": 1.84, "resistivity_times_mean_free_path_along_best_axis_1e-16_ohm_m2": 50.7, "resistivity_times_mean_free_path_along_worst_axis_1e-16_ohm_m2": 93.4}, "structure": {"cell": {"a": 4.024, "c": 13.074}, "sites": [["Ba", "2a", 0, 0, 0], ["Fe", "2c", 0, 0.5, 0.25], ["Ru", "2d", 0, 0.5, 0.75], ["As", "4e", 0, 0, 0.3538]], "relaxed_in": "r²SCAN", "starting_structure": "a calculated one from the Materials Project"}, "ground_state": {"method": "r²SCAN", "program": "dft", "energy_above_hull_meV_per_atom": 58, "magnetic_order": "antiferromagnetic"}, "notes_on_the_results": {"notes": ["The plasma frequency is 1.84 eV in the ab plane and 1.60 along c, with a root mean square of 1.76.", "The resistivity times λ is 50.7 × 10⁻¹⁶ Ω m² in the ab plane and 93.4 along c, with a harmonic mean of 59.8."]}, "run_times": {"this_property": ["r²SCAN single point with band energies, 8 runs (10 atoms, 420 k-points, spin-polarised): from 90 s (bands at 80 k-points) to 4.4 min (bands at 578 k-points) on 16 vCPUs, summing to 23 min.", "BoltzTraP2, band interpolation and Boltzmann transport, 4 runs (10 atoms, 10 bands): from 5 s (80 irreducible k-points) to 9 s (1,156 irreducible k-points) on 4 vCPUs, summing to 24 s.", "Together these used 6.0 vCPU-hours."]}}